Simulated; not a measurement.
{"formula": "Cs3Sc2CrSe6", "space_group": "C2/m", "property": "relaxed structure and formation energy", "method": {"name": "r²SCAN+rVV10", "program": "dft"}, "notes": ["A learned potential took the relaxation's first steps, and DFT finished it. No distortion of lower symmetry was looked for, except any that an order of spins or orbitals brings, so the crystal may be unstable against one.", "The hull is built from a list of measured and predicted phases of these elements, in the same method. Most of those were relaxed by a learned potential and then loosely by DFT, which in a few left the potential's cell as it was.", "In our tests the cohesive energies of 22 transition metals missed by 0.4 eV per atom on average, and a compound carries its elements' errors in proportion.", "A label such as Cs1 counts that element's sites, in the structure's order.", "Our list of phases has no other structure of this formula, so none was compared.", "Without a U, the gap in r²SCAN+rVV10 of a compound with moments on an open d shell can be several times too narrow.", "r²SCAN+rVV10 can choose the wrong magnetic order, or give one to a crystal that really has none."], "caution": "Some of these results are doubtful; see the notes after them.", "structure": {"cell": {"a": 6.858, "b": 11.884, "c": 8.5, "beta": 105.65}, "sites": [["Cs", "2a", 0, 0, 0], ["Cs", "4g", 0, 0.3296, 0], ["Sc", "4h", 0, 0.1664, 0.5], ["Cr", "2d", 0, 0.5, 0.5], ["Se", "4i", 0.2381, 0, 0.6753], ["Se", "8j", 0.2181, 0.3398, 0.6735]], "relaxed_in": "r²SCAN+rVV10", "before_relaxation": {"source": "a calculated one from the Alexandria database", "space_group": "C2/m", "cell": {"a": 6.958, "b": 12.063, "c": 8.548, "beta": 105.76}, "sites": [["Cs", "2a", 0, 0, 0], ["Cs", "4g", 0, 0.3299, 0], ["Sc", "4h", 0, 0.1664, 0.5], ["Cr", "2d", 0, 0.5, 0.5], ["Se", "4i", 0.2379, 0, 0.6737], ["Se", "8j", 0.2174, 0.34, 0.6719]]}}, "values": {"formation_energy_eV_per_atom": -1.589, "energy_above_hull_meV_per_atom": 24, "cohesive_energy_eV_per_atom": 4.15, "band_gap_eV": 1.46, "gap_is_direct": false, "least_direct_gap_eV": 1.61, "density_g_per_cm3": 5.05, "volume_Å3_per_atom": 27.79, "magnetic_order": "ferromagnetic", "kind_of_order_is_decided_in_this_method": false, "net_moment_μB_per_formula_unit": 3.0, "dimensions_of_bonding": 3, "is_polar": false, "nearest_neighbours_Å": {"Cr–Se": 2.62, "Sc–Se": 2.73, "Cs–Se": 3.49}, "neighbours": {"Cs1": "6 Se (4 at 3.49 and 2 at 3.57 Å)", "Cs2": "6 Se (2 at 3.49, 2 at 3.50 and 2 at 3.55 Å)", "Sc": "6 Se (4 at 2.73 and 2 at 2.74 Å) [ScSe₆ octahedron, angles 82 to 95°]", "Cr": "6 Se at 2.62 Å [CrSe₆ octahedron, angles 87 to 93°]", "Se1": "1 Cr at 2.62 Å, 2 Sc at 2.74 Å and 3 Cs (2 at 3.50 and 1 at 3.57 Å)", "Se2": "1 Cr at 2.62 Å, 2 Sc at 2.73 Å and 3 Cs (2 at 3.49 and 1 at 3.55 Å)"}, "shortest_distances_of_other_pairs_Å": {"Cs–Cs": 3.92, "Sc–Sc": 3.96, "Sc–Cr": 3.96}, "lowest_mixture_of_other_formulas": [{"formula": "CsScSe2", "space_group": "P6_3/mmc", "share_of_atoms": 0.556, "formation_energy_eV_per_atom": -1.867, "structure_is_from": "Alexandria"}, {"formula": "CsCr3Se5", "space_group": "C2/m", "share_of_atoms": 0.25, "formation_energy_eV_per_atom": -1.013, "structure_is_by_analogy": true}, {"formula": "Cs3ScSe3", "space_group": "C2/m", "share_of_atoms": 0.194, "formation_energy_eV_per_atom": -1.656, "structure_is_from": "OQMD"}], "energy_above_that_mixture_meV_per_atom": 24}, "notes_on_the_results": {"notes": ["Another state ties with parallel spins, which are shown by convention.", "Through its 6 Se, Sc shares edges with 3 Sc and 3 Cr. Through its 6 Se, Cr shares edges with 6 Sc. That count leaves out Cs.", "The formation energy is relative to bcc Cs, hcp Sc (ferromagnetic in r²SCAN+rVV10, unlike the real metal; the moments lower that metal by about 40 meV per Sc atom), antiferromagnetic bcc Cr and trigonal Se.", "The magnetic order is undecided, since the lowest states are too close to rank with confidence.", "The gap depends on the order: in r²SCAN+rVV10 and on the same k-points, another state, with opposed spins and no net moment, has a gap that is 0.09 eV wider.", "The band gap is indirect, from Γ to the zone-boundary point k = (0, 1, 0). Both edges of the gap belong to the majority spin. The least direct gap within one spin lies at Γ. Here k is in the reciprocal axes of the conventional cell."], "on_the_method": {"known_error": "On compounds with a large volume per atom in our tests, it missed measured formation enthalpies by 0.06 eV per atom and volumes by 1.7% on average. Its competing phases and elements may have used any of our builds. Put on one zero, their energies agreed within 0.13 meV per atom in nine of ten, but about one magnetic run in fifty ended in another state."}}, "run_times": {"relaxation_and_ground_state": ["The learned potential PET-OMat, first guess at the structure, which DFT may not use (12 atoms): 10 s on 4 vCPUs (AMD EPYC).", "r²SCAN+rVV10 single point, 7 runs (12 atoms): from 7 s (3×3×3 k-mesh, light settings) to 16 s (30 k-points, spin-polarised) on 4 vCPUs, summing to 75 s.", "r²SCAN+rVV10 single point, 9 runs (spin-polarised): from 8 s (24 atoms, 12 k-points, light settings) to 45 s (24 atoms, 72 k-points) on 16 vCPUs (Intel Xeon), summing to 2.9 min.", "r²SCAN+rVV10 relaxation (12 atoms, 30 k-points, spin-polarised, 5 steps): 11 s on 16 vCPUs (Intel Xeon).", "r²SCAN+rVV10 single point with band energies, 2 runs (12 atoms, 144 k-points, spin-polarised): 22 s (bands at 10 k-points) and 43 s (bands at 76 k-points) on 16 vCPUs (Intel Xeon).", "Together these used 72 vCPU-minutes."]}}